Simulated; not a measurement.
{"material": "amorphous SiO₂/largely crystalline HfO₂ with an oxide layer of 50% Bi and 50% Sn, at 3.6×10¹⁴ cations/cm²", "family": "thinner and thicker dipole layers between amorphous silica and largely crystalline hafnia", "design": {"dopant": "Bi", "codopant": "Sn", "share": 50, "cations": 4}, "added_cations_1e14_per_cm2": {"Bi": 1.81, "Sn": 1.81}, "method": "Learned potentials made this structure. NEP89 quenched the two films, and PET-MAD relaxed them, and then, with every mass set to 25 u, melted the middle of the stack at 5000 K, held it at 3200 K for 4.5 ps, cooled it to 1400 K in 9 ps and then to 100 K, and relaxed it. r²SCAN at 500 eV (PAW, Γ point, dipole correction) then relaxed it for up to 12 steps, towards 0.12 eV/Å. Atoms tagged 0 stayed where the potentials put them, and those tagged 2 moved as one body. The undoped stacks' and crystalline oxides' values were calculated beforehand in the DFT code, with the same PAW files. A threshold shift is the vacuum step of a blank, which is the same stack with a layer of HfO₂, less this stack's. The blank's layer has as many cations as this one. What HSE06 adds to the blank is taken from a blank with eight. No cell was tested for whether bonds still join the silica to the hafnia.", "check_against_measurements": "At this dose the method failed its check. With La, Al and Y, mean shifts from the blank were 0.165 V off, where predicting no shift gives 0.166, though the three came out in the measured order. From the stack with no layer, which wasn't the check's zero, they were 0.05 V off. The measured values were interpolated or scaled from other doses, and the other elements and quantities are unchecked at this one. No measured shift was compared for Bi. No measured shift was compared for Sn.", "limits": "There is no silicon channel, gate metal or fixed charge, and the layer was put at the interface by hand. The potentials have no explicit long-range electrostatics. PET-MAD's energies favour large dipoles more than r²SCAN's do, so it probably exaggerates differences between layers. The slab's free faces can set its gap. The melt's height is fixed by an assumed volume for each oxide, which the added thickness mostly repeats.", "note": "This is one small glass. Its step scatters from glass to glass by 0.6 to 1.2 V, depending on the layer, so only the mean of many is a prediction. A state's shares are as the DFT code divides it among the atoms, and another division would give other shares.", "zero_of_the_shifts": "The blank only adds HfO₂ to HfO₂, which should shift nothing, yet its vacuum step lies 0.21 ± 0.05 V from that of the stack with no layer, for an unknown cause. So the zero of these shifts is unsure by about that much, and those from the blank were mostly more negative than the measured ones. This layer's mean shift is negative from the blank and positive from the stack with no layer, so the calculation doesn't show which way it moves a threshold.", "threshold_shift_of_all_cells_V": {"mean": -0.192, "standard_error": 0.061, "cells": 123, "mean_from_the_stack_with_no_layer": 0.01}, "r2SCAN": {"vacuum_step_hafnia_less_silica_eV": -1.22, "slab_gap_eV": 3.18, "highest_filled_state_shares": {"Si": 0.0, "O": 0.94, "Hf": 0.06, "Sn": 0.0, "Bi": 0.0}, "lowest_empty_state_shares": {"Si": 0.03, "O": 0.41, "Hf": 0.03, "Sn": 0.02, "Bi": 0.5}, "threshold_shift_V": -0.604, "largest_force_left_eV_per_angstrom": 0.084, "dopants": {"Bi": {"effective_coordination_number": 3.36, "oxygen_bond_angstrom": 2.149, "share_of_its_oxygens_on_Si": 0.5, "share_of_its_oxygens_on_Hf": 0.75}, "Sn": {"effective_coordination_number": 5.41, "oxygen_bond_angstrom": 2.03, "share_of_its_oxygens_on_Si": 0.45, "share_of_its_oxygens_on_Hf": 0.73}}, "Si_O_Si_bridges": 43, "oxygens_on_one_Si": 10, "O_O_bonds": 0}, "structure_from_the_learned_potentials": {"cell_angstrom": [10.5, 10.5, 28.0], "elements": "Si O Si O O O O O O Si O O Si O O O Si O O O Si O O O Si O O O O O Si O Si Si Si Si Si Si O O O O O Si Si O O O Si O O Si O Si Si O O Si O Si O O O O Si O O O O O Si O O Hf O O O O O O O O Hf Hf O Hf O O Hf O O O O O O O O O Hf Hf Hf Hf Hf Hf Hf O Hf O O O O O Hf Hf Hf Hf O O O Hf O O O Hf O O O Hf O O O O O Hf Hf O O O O Hf O Hf O O O Sn Bi Sn Bi O O O O O O", "tags": "00101001100001000111111100000101000011100011011011010110011001000110111021122122111211212121211222121211122111121121221122221122221212211212122111111111111", "positions_angstrom": [[4.132, 8.754, 5.887], [2.688, 8.373, 5.185], [3.3, 1.14, 14.222], [7.721, 10.191, 6.248], [1.945, 6.9, 12.755], [3.812, 10.216, 6.495], [1.936, 1.716, 6.006], [4.197, 2.586, 10.246], [5.957, 8.524, 10.579], [5.612, 3.394, 6.599], [0.353, 2.418, 8.095], [10.269, 0.332, 6.602], [8.254, 7.881, 8.423], [8.957, 2.647, 10.283], [8.756, 3.938, 7.858], [3.432, 5.638, 8.305], [9.342, 2.672, 8.689], [1.84, 1.509, 10.594], [4.025, 10.43, 10.246], [5.94, 3.819, 13.234], [4.381, 8.901, 10.647], [6.332, 4.112, 10.625], [8.34, 4.267, 12.409], [1.548, 6.324, 10.068], [0.407, 1.832, 6.557], [3.043, 1.366, 8.275], [9.001, 9.326, 8.405], [4.945, 4.82, 6.176], [0.233, 7.231, 5.507], [8.011, 8.278, 12.396], [9.237, 6.753, 5.945], [3.523, 7.921, 9.698], [8.638, 3.799, 6.231], [2.546, 6.866, 8.93], [3.883, 5.871, 6.75], [1.753, 7.31, 6.033], [0.937, 6.886, 11.47], [6.296, 2.274, 13.711], [6.567, 1.59, 9.993], [9.83, 2.774, 5.73], [2.514, 5.866, 5.855], [5.71, 3.415, 8.203], [0.473, 0.515, 12.627], [1.265, 1.822, 12.071], [7.04, 8.724, 6.029], [7.195, 2.224, 15.062], [2.56, 1.987, 13.054], [8.46, 1.379, 8.211], [5.693, 2.932, 9.737], [2.685, 10.062, 14.157], [4.424, 7.41, 6.775], [7.13, 7.598, 11.228], [5.634, 8.903, 5.225], [6.785, 4.634, 12.078], [9.952, 4.424, 12.605], [9.16, 6.843, 7.568], [8.917, 5.226, 5.518], [3.272, 1.311, 9.859], [8.034, 7.271, 9.901], [3.354, 1.25, 6.706], [6.888, 8.104, 7.551], [10.302, 5.797, 11.858], [7.098, 3.296, 5.934], [4.581, 2.198, 6.195], [8.854, 0.055, 7.361], [8.66, 0.134, 10.978], [7.228, 1.707, 12.475], [1.863, 7.658, 7.652], [6.549, 6.242, 11.985], [4.08, 8.747, 12.217], [7.876, 1.519, 10.955], [8.114, 7.74, 5.282], [9.143, 1.629, 22.76], [6.738, 1.577, 17.499], [8.015, 5.172, 18.975], [6.334, 1.627, 22.811], [9.144, 5.131, 22.758], [0.186, 3.445, 16.9], [1.404, 3.378, 20.999], [3.899, 8.628, 22.762], [5.396, 8.605, 19.057], [0.027, 8.629, 18.698], [0.609, 0.162, 14.869], [10.438, 10.376, 22.387], [5.676, 6.96, 17.109], [4.264, 3.442, 18.688], [3.894, 1.634, 22.756], [8.182, 3.125, 17.25], [7.771, 1.628, 21.288], [5.306, 1.635, 18.937], [3.935, 6.877, 20.802], [5.263, 5.189, 18.894], [9.15, 8.63, 22.761], [2.786, 1.38, 18.927], [0.062, 1.702, 18.9], [3.891, 5.131, 22.762], [6.333, 5.127, 22.812], [3.929, 3.385, 20.802], [6.729, 5.198, 17.38], [5.188, 6.878, 22.387], [6.76, 8.704, 17.614], [2.523, 5.129, 21.286], [9.458, 3.416, 18.764], [9.52, 6.975, 18.631], [4.079, 6.927, 18.62], [6.654, 3.378, 20.998], [10.441, 6.878, 22.383], [2.747, 3.49, 17.321], [9.976, 1.707, 14.755], [7.994, 1.617, 19.174], [0.381, 3.183, 12.13], [9.18, 3.377, 20.804], [1.574, 5.19, 17.515], [9.022, 3.271, 15.421], [7.771, 5.128, 21.287], [4.186, 10.269, 18.783], [9.183, 10.377, 20.803], [1.084, 5.129, 22.809], [10.107, 4.607, 14.225], [9.543, 10.348, 18.639], [1.084, 1.627, 22.815], [6.34, 8.63, 22.813], [6.657, 10.377, 20.995], [5.184, 3.378, 22.385], [0.05, 6.366, 16.726], [8.199, 7.287, 17.033], [6.659, 6.88, 21.001], [5.191, 10.376, 22.386], [1.407, 10.379, 20.999], [3.934, 10.375, 20.804], [5.473, 10.327, 17.118], [9.184, 6.88, 20.801], [10.085, 9.119, 14.193], [2.526, 8.629, 21.287], [2.52, 1.629, 21.288], [0.488, 0.158, 16.89], [2.769, 5.193, 19.206], [1.41, 6.88, 20.993], [2.452, 1.447, 15.59], [10.434, 3.377, 22.388], [0.098, 5.159, 18.967], [7.776, 8.628, 21.288], [1.091, 8.627, 22.81], [2.91, 8.702, 19.086], [2.888, 6.576, 17.044], [1.507, 1.861, 17.418], [9.212, 6.7, 15.142], [9.604, 9.474, 12.238], [3.298, 7.971, 13.877], [8.062, 10.379, 17.227], [8.043, 8.624, 19.186], [5.678, 3.422, 17.158], [7.854, 5.076, 15.606], [0.329, 8.346, 11.212], [4.895, 1.426, 14.062]]}, "structure_after_r2SCAN": {"cell_angstrom": [10.5, 10.5, 28.0], "elements": "Si O Si O O O O O O Si O O Si O O O Si O O O Si O O O Si O O O O O Si O Si Si Si Si Si Si O O O O O Si Si O O O Si O O Si O Si Si O O Si O Si O O O O Si O O O O O Si O O Hf O O O O O O O O Hf Hf O Hf O O Hf O O O O O O O O O Hf Hf Hf Hf Hf Hf Hf O Hf O O O O O Hf Hf Hf Hf O O O Hf O O O Hf O O O Hf O O O O O Hf Hf O O O O Hf O Hf O O O Sn Bi Sn Bi O O O O O O", "tags": "00101001100001000111111100000101000011100011011011010110011001000110111021122122111211212121211222121211122111121121221122221122221212211212122111111111111", "positions_angstrom": [[4.132, 8.754, 5.887], [2.688, 8.373, 5.185], [3.253, 1.38, 14.105], [7.721, 10.191, 6.248], [1.663, 7.112, 12.832], [3.812, 10.216, 6.495], [1.936, 1.716, 6.006], [4.179, 2.641, 10.254], [5.938, 8.662, 10.596], [5.612, 3.394, 6.599], [0.353, 2.418, 8.095], [10.269, 0.332, 6.602], [8.254, 7.881, 8.423], [8.95, 2.694, 10.278], [8.756, 3.938, 7.858], [3.432, 5.638, 8.305], [9.342, 2.672, 8.689], [1.797, 1.674, 10.513], [3.915, 10.474, 10.344], [5.872, 3.978, 13.127], [4.333, 8.929, 10.654], [6.331, 4.221, 10.568], [8.314, 4.368, 12.408], [1.571, 6.414, 10.118], [0.407, 1.832, 6.557], [3.043, 1.366, 8.275], [9.001, 9.326, 8.405], [4.945, 4.82, 6.176], [0.233, 7.231, 5.507], [8.036, 8.42, 12.359], [9.237, 6.753, 5.945], [3.554, 7.954, 9.633], [8.638, 3.799, 6.231], [2.546, 6.866, 8.93], [3.883, 5.871, 6.75], [1.753, 7.31, 6.033], [0.848, 7.079, 11.417], [6.244, 2.453, 13.62], [6.528, 1.664, 9.985], [9.83, 2.774, 5.73], [2.514, 5.866, 5.855], [5.71, 3.415, 8.203], [0.344, 0.822, 12.487], [1.209, 2.089, 11.948], [7.04, 8.724, 6.029], [7.121, 2.512, 14.98], [2.472, 2.241, 12.972], [8.46, 1.379, 8.211], [5.666, 3.005, 9.741], [2.588, 10.34, 14.021], [4.424, 7.41, 6.775], [7.119, 7.732, 11.216], [5.634, 8.903, 5.225], [6.768, 4.776, 12.015], [9.925, 4.685, 12.462], [9.16, 6.843, 7.568], [8.917, 5.226, 5.518], [3.245, 1.369, 9.861], [8.007, 7.327, 9.907], [3.354, 1.25, 6.706], [6.888, 8.104, 7.551], [10.112, 6.051, 11.65], [7.098, 3.296, 5.934], [4.581, 2.198, 6.195], [8.854, 0.055, 7.361], [8.543, 0.19, 10.891], [7.218, 1.837, 12.448], [1.863, 7.658, 7.652], [6.553, 6.375, 11.959], [4.02, 8.623, 12.2], [7.834, 1.607, 10.93], [8.114, 7.74, 5.282], [9.087, 2.186, 22.459], [6.687, 2.106, 17.21], [7.961, 5.731, 18.685], [6.278, 2.183, 22.509], [9.088, 5.688, 22.456], [0.121, 3.964, 16.625], [1.348, 3.934, 20.697], [3.844, 9.184, 22.46], [5.34, 9.159, 18.747], [-0.036, 9.158, 18.44], [0.537, 0.564, 14.72], [10.382, 10.932, 22.086], [5.598, 7.503, 16.8], [4.206, 3.981, 18.38], [3.838, 2.19, 22.455], [8.111, 3.691, 16.998], [7.716, 2.185, 20.986], [5.242, 2.181, 18.637], [3.88, 7.434, 20.5], [5.208, 5.74, 18.591], [9.094, 9.186, 22.46], [2.735, 1.971, 18.676], [0.011, 2.259, 18.647], [3.836, 5.688, 22.46], [6.277, 5.684, 22.51], [3.873, 3.941, 20.5], [6.668, 5.734, 17.095], [5.132, 7.435, 22.086], [6.707, 9.244, 17.304], [2.467, 5.686, 20.984], [9.408, 3.972, 18.488], [9.459, 7.515, 18.335], [4.021, 7.48, 18.304], [6.598, 3.935, 20.696], [10.385, 7.435, 22.081], [2.68, 4.022, 17.004], [9.939, 2.136, 14.577], [7.949, 2.152, 18.882], [0.399, 3.494, 11.962], [9.124, 3.934, 20.502], [1.511, 5.721, 17.215], [8.951, 3.719, 15.18], [7.715, 5.685, 20.986], [4.129, 10.819, 18.48], [9.127, 10.933, 20.502], [1.029, 5.685, 22.507], [10.145, 4.981, 14.048], [9.481, 10.887, 18.372], [1.028, 2.184, 22.513], [6.285, 9.186, 22.511], [6.602, 10.934, 20.694], [5.128, 3.935, 22.084], [-0.006, 6.908, 16.449], [8.122, 7.785, 16.71], [6.603, 7.436, 20.699], [5.135, 10.933, 22.084], [1.352, 10.935, 20.698], [3.878, 10.932, 20.503], [5.422, 10.867, 16.824], [9.128, 7.436, 20.5], [10.011, 9.485, 14.112], [2.471, 9.186, 20.986], [2.464, 2.185, 20.986], [0.426, 0.659, 16.717], [2.713, 5.758, 18.888], [1.354, 7.437, 20.692], [2.487, 1.756, 15.494], [10.378, 3.934, 22.086], [0.051, 5.703, 18.681], [7.72, 9.185, 20.987], [1.035, 9.183, 22.509], [2.856, 9.25, 18.768], [2.832, 7.11, 16.701], [1.444, 2.393, 17.173], [9.146, 7.14, 14.84], [9.606, 9.666, 12.133], [3.1, 8.158, 13.916], [8.018, 10.909, 16.944], [7.979, 9.156, 18.877], [5.608, 3.969, 16.864], [7.766, 5.52, 15.289], [0.335, 8.566, 11.083], [4.85, 1.606, 13.917]]}, "run_times": ["melt and quench of 2 cells with the learned potential PET-MAD, 64 runs (155 atoms): 1,879 to 5,284 s each on 4 vCPUs (AMD EPYC, Intel Xeon).", "r²SCAN relaxation, 128 runs (155 atoms): 81 to 1,087 s each on 16 vCPUs (AMD EPYC, Intel Xeon).", "HSE06 single point, 4 runs (155 atoms): 502 to 830 s each on 16 vCPUs (AMD EPYC, Intel Xeon)."]}